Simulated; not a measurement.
{"formula": "MgNi2RhN", "space_group": "P4/mmm", "property": "orbital make-up of the electronic states", "method": {"name": "r²SCAN, with Löwdin's projections of the states", "program": "our DFT code", "known_error": "In our tests on 61 crystals, our DFT code and VASP agreed within 0.05 eV on a centre and 1 point on a share nine times in ten, but another choice of orbitals often changes a share by 10 to 60% of itself, and typically moves a centre by 0.1 eV, or by 0.3 for an early metal's d and 0.7 for a metal's p."}, "notes": ["Our DFT code projects the states on free atoms' orbitals, made orthogonal by Löwdin's method, and our own script averages over energy, so counts and shares are approximate.", "A shell's centre is the mean energy of the middle 80% of its filled states, over all its element's atoms, and its marks are the means around their 10% and 90% points. Its count includes its share of the bonds, so a formally empty shell has one too.", "What a shell has below the lowest energy that is counted, as in the 2s bands of N, O and F, is left out, so its count can be short.", "Energies are from the Fermi level, and states are counted down to −12 eV. A shell may have gaps between its marks, so its centre is a mean and needn't be a level. Weight in a distant band can pull a mark far out, and the centre too.", "Densities of states are of both spins, and are converged to about 5%, except beside narrow peaks and in dips. Those at the Fermi level are averaged over about 0.1 eV, so beside a steep edge they take in its tail.", "The rest of the states lies in shells that aren't named, such as most elements' outer s, or in no orbital, as between the atoms. Most metals' empty p shells aren't projected on, so their neighbours' counts and shares take in part of that weight."], "structure": {"cell": {"a": 3.765, "c": 4.086}, "sites": [["Mg", "1a", 0, 0, 0], ["Ni", "2e", 0, 0.5, 0.5], ["Rh", "1c", 0.5, 0.5, 0], ["N", "1d", 0.5, 0.5, 0.5]], "relaxed_in": "r²SCAN", "starting_structure": "a calculated one from the Alexandria database"}, "values": {"filled_shells": {"Ni 3d": {"electrons_per_atom": 8.8, "centre_eV": -1.97, "lower_mark_eV": -4.2, "upper_mark_eV": -0.7}, "Rh 4d": {"electrons_per_atom": 8.4, "centre_eV": -2.8, "lower_mark_eV": -5.7, "upper_mark_eV": -0.8}, "N 2p": {"electrons_per_atom": 4.2, "centre_eV": -6.84, "lower_mark_eV": -8.2, "upper_mark_eV": -3.0}}, "states_at_the_fermi_level_per_eV_per_atom": 0.79, "mean_states_per_eV_per_atom_in_ranges_from_the_fermi_level": {"−1.5 to 0 eV": 1.24, "−0.3 to 0 eV": 0.86, "0 to 0.3 eV": 0.76, "0 to 1.5 eV": 0.32}, "shares_at_the_fermi_level_percent": {"Ni 3d": 46, "Rh 4d": 29, "N 2p": 15, "the rest": 11}, "states_at_the_fermi_level_per_eV_per_atom_of_its_element": {"Ni 3d": 0.91, "Rh 4d": 1.14, "N 2p": 0.58}}, "ground_state": {"method": "r²SCAN", "program": "our DFT code", "energy_above_hull_meV_per_atom": 114, "magnetic_order": "none"}, "notes_on_the_results": {"notes": ["Within 1.5 eV of the Fermi level the density of states, per eV and atom and averaged over about 0.1 eV, is highest (2.23) at −1.35 eV. It stays above half of that from −2.43 to −0.98 eV, which reaches beyond those 1.5 eV. Within 1.5 eV of the Fermi level it is lowest (0.093) at +1.10 eV."]}, "run_times": {"this_property": ["Our DFT code, r²SCAN single point with density of states (5 atoms, 900 k-points, 4,624-point k-mesh for the density of states): 39 s on 4 vCPUs (Intel Xeon)."]}}